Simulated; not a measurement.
{"reaction": "[SnF₃]⁻ + F⁻ ⇌ [SnF₄]²⁻", "what": "Binding of F⁻, to give Sn(II) with 4 × fluoride, at a net charge of −2", "ligand": {"name": "fluoride", "as_a_neutral_molecule": "HF", "SMILES_without_its_movable_protons,_and_with_its_donors_numbered": "[F-:1]"}, "about": "An equilibrium in water at 25 °C and infinite dilution, of the sort that decides what wet etches, cleans and polishes dissolve and keep in solution. A complex here has one central atom, and is given in its lowest form found, with whatever number of bound waters that has. Ions and ligands are crossed to fill series, so many of these species would really precipitate, polymerise or react further, or form too slowly to be seen, and none of that is considered.", "series": ["Binding of F⁻, to give M(II) with 4 × fluoride, at a net charge of −2", "Binding of L, with a charge of −1, to give Sn(II) with 4 × L, at a net charge of −2", "Binding of F⁻, to give Sn(II) with n × fluoride, at a net charge of +2 − n"], "method": {"solvent": "There are two models of the water, both inside a continuum. The fuller one gives each solute 12 explicit outer waters, beyond any that are bound to its centre. The other has no outer waters. The continuum has no hydrogen bonds, and hydrates small or highly charged ions too weakly, so without outer waters a reaction that neutralises charge is often too favourable by many powers of ten.", "structures": "The learned potential OrbMol-v2, with a cheap continuum and corrections from DFT, searched the number of bound waters, the donors, the protons' places, the shape and the conformation. The lowest forms were then relaxed in B3LYP-D4 by PySCF, in C-PCM water with SMD's radii, with def2-SVP on H to F, def2-TZVP on heavier atoms (less the main groups' f functions), and diffuse functions on N, chalcogens and halogens. They were ranked by their free energy in ωB97M-V, the main method, less 8 kJ/mol for each bound water, which is our estimate of its gain from outer waters. The lowest was given outer waters, as were any close second and any likely form with one or two more bound waters, which may last only among outer ones. The lowest of those was then taken, by that method and the potential's vibrations, or by DFT's own where those were in doubt. It's used in every method. The model with no outer waters uses the form from which that cluster was begun, which needn't be its own lowest. Except under its clusters, a species is described below as it is with no outer waters.", "outer_waters": "The learned potential searched about 250 arrangements of the outer waters on that form, and B3LYP-D4 relaxed the whole of the likeliest cluster in which the solute keeps its protons and ligands. Its vibrations are from one-sided differences of DFT's forces, less the potential's estimate of their anharmonic error. A solute X has the chemical potential of X(H₂O)₁₂, less that of (H₂O)₁₂ at a twelfth of the liquid's concentration. One minimum so stands for the liquid's many arrangements. Bound waters may come off as it relaxes, which leaves more than 12 outer ones, and those further ones are subtracted at water's own chemical potential. The solute's conformation isn't searched again among the waters, so it may keep an inner hydrogen bond that they would really open. A free ligand, or an ion with only water's ligands, usually has the mean of two or three independent searches. Any CCSD(T) value with outer waters is ωB97M-V's, plus what CCSD(T) changes in the reaction without them, in which each proton is for this counted as H₃O⁺ less H₂O. There is none if a species has another form among the waters.", "free_energies": "All methods share the terms for nuclear motion: a rigid rotor with B3LYP-D4's unscaled harmonic vibrations, from differences of its forces, with Grimme's free-rotor entropy for modes under about 100 cm⁻¹. Small imaginary wavenumbers, which waters' nearly free turns often give, count as real. The terms include the spin's multiplicity and the symmetry number, which for a complex and its clusters is that of its donors on the nearest ideal polyhedron, halved if it's chiral and its ligand isn't. A linear complex has the whole molecule's, if that is larger. Other forms, conformers and orbital degeneracy aren't counted. Solutes are at 1 mol/L, and water is the pure liquid.", "energies": "Final energies are single points by PySCF, in the def2-TZVPD basis with density fitting, in SMD's continuum of water at 25 °C, with SMD18's radii for Br and I and at least 2 Å for each metal. Elements past Kr have def2's scalar-relativistic core potentials, and there is no other relativity, no spin–orbit coupling and no counterpoise correction. The second continuum is C-PCM, with 1.2 times the van der Waals radii (1.32 Å for H, and at least 2.4 Å for metals) and no surface tensions. The values in a vacuum are on the same structures. There most ions with two or more negative charges don't bind their last electrons, which only the basis holds in. CCSD(T) is a composite estimate of its basis limit in a vacuum, with ωB97M-V's solvation energy added: Hartree–Fock in quadruple zeta, MP2's correlation extrapolated from triple and quadruple zeta (both by PySCF), and Psi4's DLPNO-CCSD(T) less its local MP2 in triple zeta, with its normal cut-offs, but for a tight one on pairs and looser ones on triples. The bases are jun-cc-pV(n+d)Z for H, B to F and Al to Cl, cc-pwCVnZ for the d block, and aug-cc-pwCVnZ less its highest diffuse shell for the heavier p block, with core potentials from Cu on. The d block's outer cores and the heavier p block's d shells are correlated, and other cores are frozen. On 14 small reactions of ours, the local approximation was 0.014 eV (0.6% of their mean size) from canonical CCSD(T) on average, and at most 0.04 eV (3%), and bound every complex a little too weakly.", "water": "With outer waters, a water molecule's chemical potential is the step from (H₂O)₁₂ to (H₂O)₁₃, by the means of about 16 searches of each. Without them, it's that of one molecule in the continuum, at 55.34 mol/L.", "properties": "Charges, spins and Wiberg's bond orders are of ωB97M-V's orbitals in SMD, in intrinsic atomic orbitals that are built on the free atoms' Hartree–Fock orbitals. The frontier levels are that calculation's too, where the lowest empty one is often a diffuse state, and the dipole is about the centre of mass.", "tests": "Of 464 species that were searched again with twice the starts, 13 came out over 14 kJ/mol lower with outer waters, which is 2.5 powers of ten in a constant, and 13 as much higher. The largest fall was 25 kJ/mol. Of 925 searches of outer waters on ions that had several, 1 ended over 25 kJ/mol above their middle one, or the lower of two. Such a stray is left out, but wouldn't be noticed in a complex with a ligand, which nearly always has only one. In 189 reactions with no outer waters, ωB97M-V/def2-QZVPPD was 2.9 kJ/mol from the main method on average (4.2% of their free energies' mean size). In 189 reactions with no outer waters, ωB97M-V by Psi4 was 0.9 kJ/mol from the main method on average (1.3% of their free energies' mean size).", "runs": "The runs below include those on rival forms, whose warnings needn't apply to the forms that are used."}, "results": [{"model": "with 12 outer waters", "equation": "[SnF₃]⁻ + F⁻ ⇌ [SnF₄]²⁻", "known_error": "Against 553 binding constants that were measured, or follow from measured constants, ωB97M-V's values with 12 outer waters were 2.5 powers of ten off on average (50% of their mean size), with a mean error of +1.8. The other methods' average misses were: PBE0-D3(BJ) 3.3, r²SCAN-D4 2.9, CCSD(T) 2.5 (on 131). Between like-charged cases that differ only in the ion or the ligand, the 2741 changes were off by 67% of their measured mean size, and 92% of the 1754 of a power of ten or more had the right sign. Within one oxidation state, the 2708 changes were off by 67% of their measured mean size, and 92% of the 1736 of a power of ten or more had the right sign. The check of ωB97M-V, whose marks were 2 powers of ten, 50% and 85%, was missed. For the 270 with a ligand that we class, like this one, as binding by one donor, the mean error was +0.3, with a standard deviation of 1.9. For the 12 with this case's charges, the mean error was −0.8, with a standard deviation of 2.0. For the 15 with this ion, the mean error was +0.1, with a standard deviation of 3.9. For the 44 with this ligand, the mean error was +0.1, with a standard deviation of 1.5.", "scatter": "Independent searches of one solute's outer waters scatter by about 6 kJ/mol, which here is a standard deviation of about 1.5 in the value.", "log₁₀ K of binding": {"ωB97M-V": -1.0, "PBE0-D3(BJ)": -3.7, "r²SCAN-D4": -2.1, "CCSD(T)": -1.5}, "agreement": "The 4 methods agree in sign, and span 2.7, or 270% of ωB97M-V's value. They share the structures and the model of the water, whose errors aren't in that spread."}, {"model": "with no outer waters", "equation": "[SnF₃]⁻ + F⁻ ⇌ [SnF₄]²⁻", "known_error": "Against 553 binding constants that were measured, or follow from measured constants, ωB97M-V's values with no outer waters were 9.3 powers of ten off on average (185% of their mean size), with a mean error of +9.3. The other methods' average misses were: PBE0-D3(BJ) 10.0, r²SCAN-D4 10.1, LC-ωPBE-D3(BJ) 10.4, CCSD(T) 9.1 (on 188). Between like-charged cases that differ only in the ion or the ligand, the 2741 changes were off by 121% of their measured mean size, and 93% of the 1754 of a power of ten or more had the right sign. Within one oxidation state, the 2708 changes were off by 120% of their measured mean size, and 93% of the 1736 of a power of ten or more had the right sign. The check of ωB97M-V, whose marks were 2 powers of ten, 50% and 85%, was missed. For the 270 with a ligand that we class, like this one, as binding by one donor, the mean error was +6.9, with a standard deviation of 5.1. For the 12 with this case's charges, the mean error was +3.5, with a standard deviation of 5.4. For the 15 with this ion, the mean error was +10.8, with a standard deviation of 7.8. For the 44 with this ligand, the mean error was +14.4, with a standard deviation of 3.7.", "log₁₀ K of binding": {"ωB97M-V": 1.6, "PBE0-D3(BJ)": 1.1, "r²SCAN-D4": 2.6, "LC-ωPBE-D3(BJ)": 0.4, "CCSD(T)": 1.1}, "agreement": "The 5 methods agree in sign, and span 2.2, or 138% of ωB97M-V's value. They share the structures and the model of the water, whose errors aren't in that spread.", "in_another_continuum": {"ωB97M-V in C-PCM": 1.5}}], "free_energy's_parts_kJ_per_mol": {"ωB97M-V energy in a vacuum": 229.4, "ωB97M-V SMD solvation": -261.9, "B3LYP-D4 nuclear motion, with spin and symmetry": 23.3, "total with no outer waters": -9.2, "ωB97M-V change to the model with outer waters": 14.9, "total with 12 outer waters": 5.7}, "species": [{"species": "[SnF₃]⁻", "spin": "singlet", "coordination_number": 3, "shape": "trigonal pyramidal", "bonds_to_the_centre": [{"donor": "F", "B3LYP-D4_lengths_Å": [2.079, 2.079, 2.079], "ωB97M-V_bond_orders": [0.47, 0.47, 0.47]}], "ωB97M-V_charges_e": {"Sn": 1.19, "F, on average": -0.73}, "ωB97M-V_levels_eV": {"highest filled": -9.272, "lowest empty": 1.21}, "ωB97M-V_dipole_D": 7.17, "ωB97M-V_SMD_solvation_energy_kJ_per_mol": -257.5, "CCSD_T1_diagnostic": 0.0174, "B3LYP-D4_zero_point_energy_kJ_per_mol": 10.3, "B3LYP-D4_symmetric_stretch_of_the_bonds_to_the_centre_cm⁻¹": 434, "symmetry_number": 3, "searched": {"relaxations by the learned potential": 352, "constitutions ranked by DFT": 7, "forms that DFT began to relax": 10}, "forms_compared_with_outer_waters": {"about": "Each is from its own search, and as DFT left it. Their free energies are by ωB97M-V and the learned potential's vibrations, and are unsure by about 10 kJ/mol. ", "forms": [{"form": "[SnF₃]⁻", "spin": "singlet", "shape": "trigonal pyramidal", "donors": {"F": 3}, "free_energy_kJ_per_mol": 0}, {"form": "[SnF₃(H₂O)]⁻", "spin": "singlet", "shape": "seesaw", "donors": {"F": 3, "H₂O": 1}, "free_energy_kJ_per_mol": 16}]}, "its_clusters_with_outer_waters": [{"hydrogen_bonds_given_to_the_outer_waters": 0, "hydrogen_bonds_taken_from_them": 6, "ωB97M-V_charge_on_them_e": -0.34, "B3LYP-D4_bonds_to_the_centre_Å": {"F": [2.103, 2.104, 2.107]}, "ωB97M-V_chemical_potential_less_that_with_no_outer_waters_kJ_per_mol": -7.0}]}, {"species": "F⁻", "spin": "singlet", "ωB97M-V_most_negative_donor's_charge_e": -1.0, "ωB97M-V_levels_eV": {"highest filled": -10.196, "lowest empty": 3.901}, "ωB97M-V_dipole_D": 0.0, "ωB97M-V_SMD_solvation_energy_kJ_per_mol": -358.7, "CCSD_T1_diagnostic": 0.0207, "B3LYP-D4_zero_point_energy_kJ_per_mol": 0.0, "symmetry_number": 1, "its_clusters_with_outer_waters": [{"hydrogen_bonds_given_to_the_outer_waters": 0, "hydrogen_bonds_taken_from_them": 5, "ωB97M-V_charge_on_them_e": -0.36, "ωB97M-V_chemical_potential_less_that_with_no_outer_waters_kJ_per_mol": -73.5}, {"hydrogen_bonds_given_to_the_outer_waters": 0, "hydrogen_bonds_taken_from_them": 4, "ωB97M-V_charge_on_them_e": -0.35, "ωB97M-V_chemical_potential_less_that_with_no_outer_waters_kJ_per_mol": -68.4}, {"hydrogen_bonds_given_to_the_outer_waters": 0, "hydrogen_bonds_taken_from_them": 4, "ωB97M-V_charge_on_them_e": -0.33, "ωB97M-V_chemical_potential_less_that_with_no_outer_waters_kJ_per_mol": -70.5}]}, {"species": "[SnF₄]²⁻", "spin": "singlet", "coordination_number": 4, "shape": "seesaw", "bonds_to_the_centre": [{"donor": "F", "B3LYP-D4_lengths_Å": [2.103, 2.103, 2.259, 2.259], "ωB97M-V_bond_orders": [0.44, 0.44, 0.33, 0.33]}], "ωB97M-V_charges_e": {"Sn": 1.09, "F, on average": -0.77}, "ωB97M-V_levels_eV": {"highest filled": -8.218, "lowest empty": 1.286}, "ωB97M-V_dipole_D": 6.13, "ωB97M-V_SMD_solvation_energy_kJ_per_mol": -878.1, "CCSD_T1_diagnostic": 0.0182, "B3LYP-D4_zero_point_energy_kJ_per_mol": 12.1, "symmetry_number": 2, "searched": {"relaxations by the learned potential": 352, "constitutions ranked by DFT": 7, "forms that DFT began to relax": 11}, "B3LYP-D4_harmonic_wavenumbers_cm⁻¹": "101 110 177 184 202 214 273 367 394", "B3LYP-D4_atoms_Å": "Sn 0.000 0.000 0.000; F -0.246 2.089 -0.038; F -1.866 0.048 1.272; F 1.470 0.397 -1.669; F -1.370 -0.232 -1.578", "its_clusters_with_outer_waters": [{"hydrogen_bonds_given_to_the_outer_waters": 0, "hydrogen_bonds_taken_from_them": 7, "ωB97M-V_charge_on_them_e": -0.53, "B3LYP-D4_bonds_to_the_centre_Å": {"F": [2.082, 2.101, 2.235, 2.424]}, "ωB97M-V_chemical_potential_less_that_with_no_outer_waters_kJ_per_mol": -63.0}], "the_first_cluster's_B3LYP-D4_atoms_Å": "Sn 0.000 0.000 0.000; F 0.350 1.900 0.825; F -2.058 0.123 1.276; F 1.467 0.620 -1.569; F -1.339 0.857 -1.345; O -3.033 2.587 -2.302; H -2.370 1.969 -1.902; H -3.698 1.960 -2.659; O -1.852 -0.375 -4.358; H -1.058 0.205 -4.224; H -1.942 -0.459 -5.319; O 0.374 1.196 -3.974; H 0.768 0.927 -3.111; H 0.036 2.106 -3.799; O -3.990 -0.703 -0.378; H -3.278 -0.368 0.223; H -4.805 -0.649 0.142; O -0.123 4.117 -0.589; H -1.075 4.294 -0.413; H 0.060 3.296 -0.074; O 2.543 3.075 -1.667; H 2.155 2.170 -1.612; H 1.799 3.660 -1.451; O -0.666 3.707 -3.325; H -0.360 3.847 -2.399; H -1.591 3.408 -3.199; O -2.857 2.513 1.998; H -2.562 1.603 1.729; H -3.731 2.388 2.396; O -4.789 6.214 0.206; H -4.129 5.487 0.081; H -5.646 5.799 0.029; O -2.899 4.250 -0.122; H -2.917 3.622 0.644; H -3.099 3.688 -0.908; O -4.281 0.174 -3.044; H -4.162 -0.145 -2.121; H -3.434 -0.040 -3.498; O -1.900 -1.629 3.253; H -1.957 -0.983 2.505; H -1.503 -2.420 2.861"}], "run_times": ["a search by a learned potential (OrbMol-v2, with a cheap continuum), with single points by B3LYP-D4 in C-PCM water in PySCF, 3 runs (3 to 11 atoms): 18 to 64 s each on 8 vCPUs (AMD EPYC).", "relaxation of the likeliest forms by B3LYP-D4 in C-PCM water, in PySCF, 5 runs (3 to 10 atoms): 17 to 113 s each on 4 vCPUs (AMD EPYC, Intel Xeon).", "a search by a learned potential (OrbMol-v2, with a cheap continuum), with single points and forces by B3LYP-D4 in C-PCM water in PySCF, 2 runs (10 to 11 atoms): 102 to 119 s each on 8 vCPUs (AMD EPYC).", "vibrations by B3LYP-D4 in C-PCM water, in PySCF, 3 runs (3 to 5 atoms): 5 to 41 s each on 4 vCPUs (AMD EPYC).", "def2-TZVPD single points in PySCF, in four functionals in SMD water, and in ωB97M-V also in C-PCM and a vacuum, 5 runs (1 to 5 atoms): 8 to 76 s each on 4 vCPUs (AMD EPYC).", "a search for forms with more bound waters by a learned potential (OrbMol-v2, with a cheap continuum), with single points by B3LYP-D4 in C-PCM water in PySCF, 2 runs (8 to 10 atoms): 22 to 41 s each on 8 vCPUs (AMD EPYC).", "a search of outer waters by a learned potential (OrbMol-v2, with a cheap continuum), 6 runs (37 to 46 atoms): 409 to 722 s each on 32 vCPUs (AMD EPYC, Intel Xeon).", "relaxation with outer waters by B3LYP-D4 in C-PCM water, in PySCF, 6 runs (37 to 46 atoms): 219 to 1,150 s each on 16 vCPUs (AMD EPYC).", "def2-TZVPD single points in PySCF, in three functionals in SMD water, 4 runs (37 to 40 atoms): 510 to 1,213 s each on 8 vCPUs (AMD EPYC).", "def2-TZVPD single points in PySCF, in three functionals in SMD water, 2 runs (41 to 46 atoms): 716 to 822 s each on 16 vCPUs (AMD EPYC).", "vibrations with outer waters by B3LYP-D4 in C-PCM water, in PySCF, 5 runs (37 to 41 atoms): 590 to 1,517 s each on 32 vCPUs (AMD EPYC).", "single point by B3LYP-D4 in C-PCM water, in PySCF (1 atoms): 10 s on 4 vCPUs (AMD EPYC)."]}